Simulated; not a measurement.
{"formula": "MgGeSiO5", "space_group": "C2/c", "property": "spin–orbit splittings at the band edges", "method": {"name": "r²SCAN with spin–orbit coupling", "program": "dft", "known_error": "In our tests on 11 semiconductors with no atom heavier than tellurium, r²SCAN's split-off energies were typically 5% under the measured ones (in Carrier and Wei, arXiv:cond-mat/0403409), while its gaps are usually too narrow, and its spin splittings have had only one test against measurement (Sakano et al., arXiv:1205.3005)."}, "notes": ["The bands, and so the gap, were made self-consistent with spin–orbit coupling, with no atom moved.", "The crystal has an inversion, which with time reversal keeps every level twofold, so no band's spins are split.", "Coordinates of k are in the reciprocal axes of the conventional cell.", "The remaining notes are on the crystal's structure and ground state.", "The gap in r²SCAN is typically 20 to 30% too narrow, by our tests."], "structure": {"cell": {"a": 6.993, "b": 8.044, "c": 6.833, "beta": 117.78}, "sites": [["Mg", "4e", 0, 0.3115, 0.25], ["Ge", "4a", 0, 0, 0], ["Si", "4e", 0, 0.65, 0.25], ["O", "4e", 0, 0.0703, 0.25], ["O", "8f", 0.0257, 0.2366, 0.5658], ["O", "8f", 0.1942, 0.4872, 0.8606]], "relaxed_in": "r²SCAN", "starting_structure": "a calculated one from the Alexandria database"}, "values": {"r²SCAN_gap_without_the_coupling_eV": 4.43, "r²SCAN_gap_with_the_coupling_eV": 4.44, "valence_top_at": "zone-boundary point k = (0.5, 0.5, 0)", "conduction_bottom_at": "Γ", "valence_spin_splitting_meV": 0, "valence_spin_splitting_coefficient_α_eV_Å": 0, "conduction_spin_splitting_meV": 0, "conduction_spin_splitting_coefficient_α_eV_Å": 0}, "ground_state": {"method": "r²SCAN", "program": "dft", "energy_above_hull_meV_per_atom": 47, "magnetic_order": "none"}, "notes_on_the_results": {"notes": ["Without the coupling, neither edge is a threefold level that lies clear of the other bands, so no split-off energy is given."]}, "run_times": {"this_property": ["r²SCAN+SOC single point with band energies (16 atoms, 63 k-points, with a search for the band edges over many further k-points): 16 s on 16 vCPUs (AMD EPYC)."]}}